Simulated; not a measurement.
{"formula": "RbAuO2", "space_group": "Cmcm", "property": "Seebeck coefficient against doping and temperature", "of": {"carriers": "electrons"}, "method": {"name": "Boltzmann equation at a constant relaxation time, on r²SCAN's bands with spin–orbit coupling", "program": "The DFT code and BoltzTraP2 26.3.1", "known_error": "In our only tests with gaps over 1 eV in r²SCAN, on three oxides and TiCoSb, whose gaps reach 2.2 eV, it fell short of all 14 measured coefficients, typically by a third."}, "notes": ["BoltzTraP2 interpolated the bands from 387 k-points that symmetry leaves distinct, and misses further points near the edges by about 1 meV.", "Each mass is that of one parabolic band with as many electrons and the same conductivity or Seebeck coefficient.", "The values without an axis are for grains of all orientations side by side.", "While one sign of carrier conducts, the coefficient depends on how the relaxation time changes with energy, and not on its length. The second set of values has scattering in proportion to the density of states, which in doped crystals missed measurements by more, nearly always falling short, and sometimes had the wrong sign.", "Doping only moves the Fermi level in the static crystal's bands, which is crude at 10²¹ per cm³. Phonon drag and polarons are left out, and whether the crystal can be so doped or so heated isn't calculated.", "The remaining notes are on the crystal's structure and ground state.", "In our tests on compounds of Rh, Ir, Pd, Pt or Au with oxygen or a halogen, the gap in r²SCAN was typically 30 to 50% narrower than HSE06's, which may itself be too wide."], "caution": "Some of these results are doubtful; see the notes after them.", "values": {"net_doping_per_cm3": [1e+18, 1e+19, 1e+20, 1e+21], "seebeck_coefficient_microvolt_per_K": {"300 K": [-634, -437, -247, -102], "600 K": [-747, -549, -353, -175], "900 K": [-802, -603, -406, -215]}, "seebeck_coefficient_with_scattering_by_density_of_states_microvolt_per_K": {"300 K": [-561, -364, -178, -34], "600 K": [-667, -469, -274, -104], "900 K": [-746, -548, -352, -177]}, "seebeck_coefficient_by_axis_microvolt_per_K": {"a": {"300 K": [-621, -423, -231, -71], "600 K": [-703, -504, -307, -119], "900 K": [-744, -545, -347, -151]}, "b": {"300 K": [-620, -422, -229, -66], "600 K": [-698, -500, -302, -112], "900 K": [-738, -539, -341, -144]}, "c": {"300 K": [-640, -443, -254, -112], "600 K": [-761, -563, -367, -189], "900 K": [-815, -617, -419, -227]}}, "conductivity_over_relaxation_time_1e18_per_ohm_m_s": {"300 K": [0.019, 0.19, 1.8, 15], "600 K": [0.014, 0.14, 1.4, 13], "900 K": [0.012, 0.12, 1.2, 11]}, "conductivity_over_relaxation_time_by_axis_1e18_per_ohm_m_s": {"a": {"300 K": [0.0064, 0.064, 0.61, 4.3], "600 K": [0.004, 0.039, 0.38, 2.9], "900 K": [0.0025, 0.025, 0.24, 2.0]}, "b": {"300 K": [0.0098, 0.098, 0.94, 6.5], "600 K": [0.006, 0.059, 0.57, 4.2], "900 K": [0.0037, 0.036, 0.36, 2.8]}, "c": {"300 K": [0.04, 0.39, 3.9, 35], "600 K": [0.033, 0.33, 3.3, 31], "900 K": [0.029, 0.29, 2.9, 27]}}, "fermi_level_above_the_conduction_band_bottom_eV": {"300 K": [-0.12, -0.07, 0.0, 0.1], "600 K": [-0.32, -0.2, -0.08, 0.06], "900 K": [-0.54, -0.36, -0.18, 0.01]}, "conductivity_mass_in_electron_masses": {"300 K": [1.5, 1.5, 1.6, 1.9], "600 K": [1.9, 2.0, 2.0, 2.2], "900 K": [2.4, 2.4, 2.4, 2.6]}, "seebeck_mass_in_electron_masses": {"300 K": [3.0, 3.0, 3.1, 3.7], "600 K": [3.6, 3.6, 3.6, 3.9], "900 K": [3.6, 3.6, 3.6, 3.6]}, "highest_power_factor_over_relaxation_time_1e10_W_per_m_K2_s": {"300 K": 16, "600 K": 39, "900 K": 49}, "doping_at_that_power_factor_per_cm3": {"300 K": 1e+21, "600 K": 1e+21, "900 K": 1e+21}, "seebeck_coefficient_at_that_power_factor_microvolt_per_K": {"300 K": -102, "600 K": -175, "900 K": -215}, "gap_of_these_bands_eV": 1.97}, "structure": {"cell": {"a": 4.674, "b": 12.279, "c": 6.034}, "sites": [["Rb", "4c", 0, 0.2, 0.25], ["Au", "4c", 0, 0.4975, 0.25], ["O", "8f", 0, 0.3921, -0.0048]], "relaxed_in": "r²SCAN", "starting_structure": "a measured one from the Crystallography Open Database"}, "ground_state": {"method": "r²SCAN", "program": "dft", "energy_above_hull_meV_per_atom": 0, "magnetic_order": "none"}, "notes_on_the_results": {"notes": ["The bands have a gap of 1.97 eV, against a gap of 1.95 eV without spin–orbit coupling.", "Within 0.3 eV of their bottom, the conduction bands have minima at a point near k = (0.01, 0.99, 0.45) (2 valleys). Here k is in the reciprocal axes of the conventional cell. Valleys with a barrier of under 15 meV between them count as one.", "The highest power factor is sought among the dopings of 10¹⁷ to 10²¹ per cm³ that give the coefficient the carriers' own sign, and leave the Fermi level within 0.5 eV of the gap. At 300, 600 and 900 K it is still rising at one of those limits."]}, "run_times": {"this_property": ["r²SCAN+SOC single point with band energies, 3 runs (8 atoms, 48 k-points): from 12 s (bands at 50 k-points) to 27 s (bands at 243 k-points) on 16 vCPUs (AMD EPYC), summing to 55 s.", "BoltzTraP2, band interpolation and Boltzmann transport (8 atoms, 6 bands, 387 irreducible k-points): 5 s on 4 vCPUs (AMD EPYC).", "BoltzTraP2, band interpolation and search for valleys (8 atoms, 6 bands, 387 irreducible k-points): 3 s on 4 vCPUs (AMD EPYC).", "Together these used 15 vCPU-minutes."]}}